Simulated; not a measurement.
{"title": "COF₂ breaking its C–F bond, on bare β-Si₃N₄(10-10)", "sort": "an etchant's dissociation", "process": "chemical etching, by neutral molecules or atoms in a vacuum, with no ions, light or solvent", "equation": "the surface + COF₂(g) → COF (on 1 N) + F (on 1 Si)", "notation": "A star marks an atom that is bound to the rest of the solid, a dot a dangling bond, and (g) one molecule or atom in the gas.", "surface": "bare β-Si₃N₄(10-10).", "molecules": ["COF₂, carbonyl fluoride"], "series": [{"series": "A molecule breaks one of its bonds on a bare surface (the surface: bare β-Si₃N₄(10-10))", "what_changes": "the etchant", "here": "COF₂"}, {"series": "A molecule breaks one of its bonds on a bare surface (the etchant: COF₂)", "what_changes": "the surface and its site", "here": "bare β-Si₃N₄(10-10)"}], "method": {"slab": "The slab was cut from the bulk crystal, with six planes of Si. Its lowest layers are held at the bulk's places, and their cut bonds are capped with H. Its top was annealed with the learned potential PET-MAD-S 1.6, and r²SCAN+rVV10 then chose among several forms. For this record DFT relaxed all but the 48 held atoms of the slab's 96 (Si₃₆N₄₈H₁₂), in a periodic cell of 11.56 by 11.56 Å at 98° (1.32 nm²) that is 22.5 Å high. The cell's sides and the held atoms' places were set beforehand, with our DFT code, another plane-wave PAW code.", "dft": "Plane-wave PAW DFT in VASP 6.6.1, with a cutoff of 500 eV, the Γ point alone, Gaussian smearing of 0.01 eV and a dipole correction. Each gas is one molecule in a box, at the same cutoff. The PAW datasets are VASP's C_GW_new, F_GW_new, H_GW, N_GW_new, O_GW_new and Si, whose projectors are applied in real space on slabs. Structures were converged on r²SCAN+rVV10's own forces, to 0.03 eV/Å unless a doubt says otherwise, by our optimiser, in which a learned potential only chooses the next point. Each energy is then a single point from a fresh start, with its total moment held at a whole number. Where a closed shell on a slab had orbitals that polarise easily, or a narrow gap, a start with opposed moments was tried too, and a triplet if that won, if the gap was narrow or, in r²SCAN+rVV10, if one atom had filled and empty levels close together. A molecule with a small gap was tried at other total moments. Other methods began from r²SCAN+rVV10's moments, and on a slab kept an open shell's total. The lowest state is given, and that search can miss a lower one. The values in HSE06-D3(BJ), rev-vdW-DF2 and RPBE are such single points on r²SCAN+rVV10's structures, and not those methods' own minima or saddles. RPBE has no dispersion term, so can put a state that dispersion binds, as it does a large adsorbed molecule, far too high. Short launches in RPBE start each run, seed its spins, and print the charges of r²SCAN+rVV10's orbitals, which they then hold still. Their energies and forces, of which VASP can warn, aren't used. HSE06's exact exchange is on VASP's coarser grid (PRECFOCK = Fast), which by an estimate puts about 1% of such cases off by 0.02 to 0.05 eV, or over 10% of a small value.", "search": "Paths were searched with the potential PET-MAD (PET-MAD-S 1.6, learned from r²SCAN without spin), with D3(BJ) added. From 4 choices of reacting atoms it relaxed 104 poses with the bonds half made, tried to climb from 10 of them to saddles, and drove the bonds from 10 other starts, and found 10 paths, repeats included. 5 of the lowest paths were then tried in DFT. The record gives one that runs downhill from the gas if there is one, and otherwise the lowest, preferring those without side reactions. Each saddle has a negative curvature in DFT, and was followed down on both sides. A lower path, or another reaction altogether, may exist. Any barrier between the gas and the path's start wasn't searched for in DFT. Beside those counts, a second search from 29 new starts, with another learned potential, offered DFT two further paths. The lowest product was sought from poses of the whole gas, and then by 203 relaxations in another learned potential, with the fragments set down at random sites or as in like cases' products. DFT relaxed 4 of the forms that those searches gave. The times that are listed leave out those searches' runs on the potentials.", "zero_point_terms": "They are harmonic, from the vibrations of 10 atoms at and around the reacting bonds, with all the others held. DFT's are from central differences of 0.03 Å, which soften the turning of an X–H, so that a free H₂'s or HF's reads up to about 200i cm⁻¹. "}, "known_errors": ["This sort of step hasn't been checked against measurements. Where 17 saddles from the same search were set against experiments, mostly for small molecules on silicon and metals, r²SCAN+rVV10's energy from the gas was off by 0.38 eV on average (70% of their mean size), and too low in 16. These checks, and any counts of repeated searches, are from calculations in our DFT code, another code. The quickest 26 of 28 steps that were searched afresh in both codes had the same sort of outcome, though in one a search found only a part of the path. Their r²SCAN+rVV10 barriers and other energies differed by a mean 0.018 eV (under 2%), and by at most 0.05 eV but for two reaction energies (0.13 and 0.28 eV), whose searches probably found different products. The other 2 weren't compared.", "In a random 44 steps with a whole barrier, a harder search from another seed moved that by a mean 0.04 eV (3%), and lowered no highest saddle by over 0.05 eV, but in two it found only a barrier 0.3 or 0.5 eV (5 or 48%) higher. Of eight with a partial or stray path, it lowered one by 1.05 eV (75% of those barriers' mean). Of 11 with no barrier, it gave a saddle in one. ", "Energies are electronic ones, extrapolated to no smearing, with no zero-point, thermal or entropy terms and no spin–orbit coupling. They hold for this slab and coverage, and the slab's size wasn't varied for this case.", "The usual search tries only some starts, at nearby pairs of sites, so for a dissociation it can miss a much easier route, such as an attack from another side or by a farther atom."], "doubts": ["Some of these results are doubtful; see the notes after them."], "reacting_bonds": {"mechanism_searched": "One C–F bond parts. The halves were drawn towards open atoms of the surface, but are free to end anywhere, or to part further.", "site_and_mechanism": "with F drawn to Si and C to N", "bonds_to_break": ["F99–C97"], "pairs_that_the_search_drew_together": ["Si79–F99", "N67–C97"]}, "outcome": "One saddle was found on the path. The lowest product found with no other bond of the gas parted is COF (on 1 N) + F (on 1 Si), with the surface's N44–Si80 parted.", "values": [{"quantity": "barrier", "definition": "The energy of the saddle less that of the adsorbed complex. The path itself starts 0.71 eV above the latter, and no barrier between those two was calculated.", "eV": {"r²SCAN+rVV10": 0.75, "HSE06-D3(BJ)": 0.89, "rev-vdW-DF2": 0.64, "RPBE": 0.7}, "agreement": "The slab's 3 methods with dispersion span 0.25 eV, or 33% of r²SCAN+rVV10's value.", "zero_point_term_to_add_eV": {"r²SCAN+rVV10": -0.06}}, {"quantity": "saddle's energy from the gas", "definition": "The energy of the saddle less that of the reactants apart. It's negative where the saddle lies below the gas's level.", "eV": {"r²SCAN+rVV10": -0.26, "HSE06-D3(BJ)": -0.06, "rev-vdW-DF2": -0.21, "RPBE": 0.36}, "agreement": "The slab's 3 methods with dispersion agree on the sign, and span 0.20 eV, or 77% of r²SCAN+rVV10's value. RPBE, without dispersion, has the opposite sign to r²SCAN+rVV10.", "zero_point_term_to_add_eV": {"r²SCAN+rVV10": 0.0}}, {"quantity": "reverse barrier", "definition": "The energy of the saddle less that of the path's end.", "eV": {"r²SCAN+rVV10": 1.78, "HSE06-D3(BJ)": 1.83, "rev-vdW-DF2": 1.72, "RPBE": 1.62}, "agreement": "The slab's 3 methods with dispersion span 0.11 eV, or 6% of r²SCAN+rVV10's value.", "zero_point_term_to_add_eV": {"r²SCAN+rVV10": -0.03}}, {"quantity": "adsorption energy", "definition": "The energy of the adsorbed complex less that of the reactants apart. It's negative where the gas binds, before it reacts. Only places near the reacting sites were searched.", "eV": {"r²SCAN+rVV10": -1.02, "HSE06-D3(BJ)": -0.95, "rev-vdW-DF2": -0.85, "RPBE": -0.34}, "agreement": "The slab's 3 methods with dispersion agree on the sign, and span 0.17 eV, or 17% of r²SCAN+rVV10's value. RPBE, without dispersion, has the same sign as r²SCAN+rVV10.", "zero_point_term_to_add_eV": {"r²SCAN+rVV10": 0.07}}, {"quantity": "reaction energy", "definition": "The energy of the path's end less that of the reactants apart. It's negative where the step releases energy. The product is the minimum in which this path ends, and may not be the lowest.", "eV": {"r²SCAN+rVV10": -2.04, "HSE06-D3(BJ)": -1.89, "rev-vdW-DF2": -1.93, "RPBE": -1.25}, "agreement": "The slab's 3 methods with dispersion agree on the sign, and span 0.15 eV, or 7% of r²SCAN+rVV10's value. RPBE, without dispersion, has the same sign as r²SCAN+rVV10.", "zero_point_term_to_add_eV": {"r²SCAN+rVV10": 0.03}}, {"quantity": "reaction energy to the lowest product found", "definition": "The energy of the same bond's splitting, to the lowest product of a separate search over sites and conformers, which a learned potential proposed and DFT relaxed. No path to that product was calculated. This case's series take this value. In it C97 is bonded to O98, F100 and N73; F99 is bonded to Si79.", "eV": {"r²SCAN+rVV10": -5.31, "HSE06-D3(BJ)": -5.19, "rev-vdW-DF2": -4.96, "RPBE": -4.24}, "agreement": "The slab's 3 methods with dispersion agree on the sign, and span 0.35 eV, or 7% of r²SCAN+rVV10's value. RPBE, without dispersion, has the same sign as r²SCAN+rVV10."}], "rate_constants": {"about": "log₁₀ of rates in s⁻¹ over one saddle at one site, by harmonic transition-state theory. Each takes its method's energies, and r²SCAN+rVV10's quantum vibrations of the atoms that the zero-point terms cover, with those under 50 cm⁻¹ raised to that. The spread is that of the methods with dispersion. It isn't the whole error, since tunnelling, other paths, anharmonic motion and the other atoms' entropy are left out. None is given where a barrier is too low for the theory, or from a molecule that the method binds by under 3kT. They haven't been checked against measurements, and aren't rates of growth or etching.", "tables": [{"of": "From the gas over the saddle. It's for a free site and an ideal gas at 1 Torr, and holds while adsorbed molecules mostly desorb again. None is given where they would mostly fill the site.", "rates": [{"celsius": 250, "log10_per_second": {"r²SCAN+rVV10": 3.1, "HSE06-D3(BJ)": 1.1, "rev-vdW-DF2": 2.6, "RPBE": -2.9}, "spread_in_decades": 2.0}, {"celsius": 600, "log10_per_second": {"r²SCAN+rVV10": 2.5, "HSE06-D3(BJ)": 1.3, "rev-vdW-DF2": 2.2, "RPBE": -1.1}, "spread_in_decades": 1.2}]}, {"of": "From the adsorbed complex over the saddle. The molecule can desorb instead, so this doesn't rank gases by how readily they react.", "rates": [{"celsius": 25, "log10_per_second": {"r²SCAN+rVV10": 0.6, "HSE06-D3(BJ)": -1.7, "rev-vdW-DF2": 2.5, "RPBE": 1.4}, "spread_in_decades": 4.2}, {"celsius": 250, "log10_per_second": {"r²SCAN+rVV10": 5.8, "HSE06-D3(BJ)": 4.4, "rev-vdW-DF2": 6.9, "RPBE": 6.3}, "spread_in_decades": 2.5}, {"celsius": 600, "log10_per_second": {"r²SCAN+rVV10": 8.6, "HSE06-D3(BJ)": 7.8, "rev-vdW-DF2": 9.2, "RPBE": 8.9}, "spread_in_decades": 1.4}]}, {"of": "Backwards from the path's end over the saddle.", "rates": [{"celsius": 25, "log10_per_second": {"r²SCAN+rVV10": -16.7, "HSE06-D3(BJ)": -17.5, "rev-vdW-DF2": -15.8, "RPBE": -14.0}, "spread_in_decades": 1.7}, {"celsius": 250, "log10_per_second": {"r²SCAN+rVV10": -3.8, "HSE06-D3(BJ)": -4.3, "rev-vdW-DF2": -3.3, "RPBE": -2.3}, "spread_in_decades": 1.0}, {"celsius": 600, "log10_per_second": {"r²SCAN+rVV10": 3.1, "HSE06-D3(BJ)": 2.8, "rev-vdW-DF2": 3.4, "RPBE": 4.0}, "spread_in_decades": 0.6}]}]}, "states": {"about": "All of these are r²SCAN+rVV10's, unless a key names another method. An atom's number is its place in the cell, and a bonded neighbour is any atom within about 1.3 times the sum of the covalent radii, which at a saddle can be a mere contact. Energies count from the surface before the step, with any arriving gas far away. An imaginary wavenumber is from DFT's curvature along a direction that the optimiser's model gave, so its size is roughly a lower limit. Stiff vibrations are the harmonic ones above 1300 cm⁻¹, of the atoms around the reacting bonds alone. A slab's gap and edges are those of the whole thin slab at its k-points, surface states and underside included, so they aren't the material's own. Where a molecule has no bound empty level, its LUMO is a state of its box. The dipole is the whole cell's, and is positive where its positive end is on top. Bader's charges are from VASP's smooth valence density, in basins that critic2 found, and in tests lay up to 0.23 e from those of our DFT code (about 6% of Si's, and 10% of H's). ", "in_order": [{"state": "the surface before the step", "is": "a minimum", "bonded_neighbours_Å": {"N67": "Si79 1.65, Si80 1.69, Si49 1.80", "Si79": "N65 1.63, N69 1.65, N67 1.65"}, "bader_charges_e": {"N67": -2.3, "Si79": 2.99}, "gap_eV": {"r²SCAN+rVV10": 1.86, "HSE06-D3(BJ)": 2.73}, "band_edges_from_the_vacuum_eV": {"r²SCAN+rVV10": {"highest_filled": -5.13, "lowest_empty": -3.27}, "HSE06-D3(BJ)": {"highest_filled": -5.69, "lowest_empty": -2.96}}, "dipole_e_Å": -0.93}, {"state": "the arriving gas", "is": "a molecule of COF₂", "lengths_Å": {"F99–C97": 1.32}, "stiff_vibrations_per_cm": [1967], "bonded_neighbours_Å": {"C97": "O98 1.17, F99 1.32, F100 1.32", "F99": "C97 1.32"}, "bader_charges_e": {"C97": 2.46, "F99": -0.65}, "homo_lumo_gap_eV": {"r²SCAN+rVV10": 7.49, "HSE06-D3(BJ)": 9.05}}, {"state": "the adsorbed complex", "is": "a minimum off the path, the lowest that was found with the gas whole, which may lie at another site", "energy_eV": -1.02, "lengths_Å": {"F99–C97": 1.28, "O98–Si79": 1.91, "C97–Si79": 2.75}, "stiff_vibrations_per_cm": [1438, 1776], "bonded_neighbours_Å": {"Si79": "N65 1.65, N69 1.67, N67 1.67, O98 1.91", "C97": "O98 1.21, F100 1.27, F99 1.28", "O98": "C97 1.21, Si79 1.91", "F99": "C97 1.28"}, "bader_charges_e": {"Si79": 3.1, "C97": 2.53, "O98": -1.28, "F99": -0.62, "sum over the atoms from the gas": 0.01}, "gap_eV": {"r²SCAN+rVV10": 0.4, "HSE06-D3(BJ)": 1.46}, "dipole_e_Å": -0.09, "other_bonds_since_the_reactants": "Si79–O98 formed"}, {"state": "the path's start", "is": "a minimum", "energy_eV": -0.31, "lengths_Å": {"F99–C97": 1.41, "Si79–F99": 2.14, "N67–C97": 2.84}}, {"state": "the saddle", "is": "a saddle", "energy_eV": -0.26, "lengths_Å": {"F99–C97": 1.59, "Si79–F99": 1.83, "N67–C97": 2.43}, "stiff_vibrations_per_cm": [2124], "bonded_neighbours_Å": {"N67": "Si79 1.69, Si80 1.71, Si49 1.80", "Si79": "N65 1.64, N69 1.67, N67 1.69, F99 1.83", "C97": "O98 1.15, F100 1.26, F99 1.59", "F99": "C97 1.59, Si79 1.83"}, "bader_charges_e": {"N67": -2.27, "Si79": 3.11, "C97": 2.31, "F99": -0.68, "sum over the atoms from the gas": -0.08}, "gap_eV": {"r²SCAN+rVV10": 1.29, "HSE06-D3(BJ)": 2.32}, "dipole_e_Å": -0.49}, {"state": "the path's end", "is": "a minimum", "energy_eV": -2.04, "lengths_Å": {"F99–C97": 2.65, "Si79–F99": 1.58, "N67–C97": 1.48}, "stiff_vibrations_per_cm": [1927], "bonded_neighbours_Å": {"N67": "C97 1.48, Si80 1.82, Si79 1.86, Si49 1.96", "Si79": "F99 1.58, N65 1.67, N69 1.69, N67 1.86", "C97": "O98 1.17, F100 1.32, N67 1.48", "F99": "Si79 1.58"}, "bader_charges_e": {"N67": -1.93, "Si79": 3.14, "C97": 2.12, "F99": -0.84, "sum over the atoms from the gas": -0.5}, "gap_eV": {"r²SCAN+rVV10": 1.94, "HSE06-D3(BJ)": 2.82}, "dipole_e_Å": -1.18}]}, "structures": {"about": "Positions in Å of the reacting groups and the atoms that hold them, with the vacuum along +z. The minima and saddles are r²SCAN+rVV10's. The slab is periodic in its plane, so two bonded atoms may be printed a cell apart.", "the path's start": "Si49 3.99 10.17 11.39; N65 0.35 8.12 12.03; N67 3.02 9.01 12.35; N69 0.87 10.88 12.35; Si79 1.39 9.31 12.44; Si80 3.71 7.55 11.81; C97 2.73 9.43 15.14; O98 3.36 8.60 15.65; F99 1.46 9.17 14.58; F100 2.93 10.69 14.99", "the saddle": "Si49 3.99 10.18 11.39; N65 0.35 8.13 12.03; N67 3.03 9.02 12.37; N69 0.87 10.87 12.35; Si79 1.38 9.30 12.57; Si80 3.71 7.56 11.79; C97 3.05 9.25 14.79; O98 3.55 8.31 15.21; F99 1.51 9.15 14.39; F100 3.25 10.50 14.76", "the path's end": "Si49 4.02 10.23 11.36; N65 0.42 8.19 11.93; N67 3.10 9.07 12.64; N69 0.87 10.89 12.38; Si79 1.27 9.31 12.83; Si80 3.75 7.57 11.83; C97 3.70 9.34 13.97; O98 4.40 8.60 14.57; F99 1.10 9.06 14.38; F100 3.24 10.49 14.42"}, "notes_on_the_results": {"doubts": ["This is the cleaved face, on which half of the threefold Si atoms have sunk towards a fourth N. It has states in the gap.", "The path's start lies 0.71 eV above the adsorbed complex. No path up to it was converged, so a higher saddle may lie there.", "DFT also followed a path whose top lies 0.21 eV lower. It was passed over for a side reaction or for its product, so there may be an easier way."]}, "run_times": ["search for the step's paths with the learned potential PET-MAD and D3(BJ) (100 atoms): 1,817 s on 16 vCPUs (AMD EPYC).", "starts for a second search with the learned potential PET-MAD and D3(BJ) (100 atoms): 357 s on 8 vCPUs (AMD EPYC).", "searches for saddles and their ends with a learned potential, and not DFT (100 atoms): 117 s on one shared H100.", "single points on a second search's paths with the learned potential PET-MAD and D3(BJ) (100 atoms): 66 s on 4 vCPUs (AMD EPYC).", "r²SCAN+rVV10 relaxation in VASP, with the learned potential PET-MAD choosing the steps, 6 runs (96 to 100 atoms): 141 to 356 s each on 32 vCPUs (AMD EPYC, Intel Xeon).", "r²SCAN+rVV10 single point in VASP, after a rough start in RPBE, 9 runs (96 to 100 atoms): 142 to 344 s each on 32 vCPUs (AMD EPYC, Intel Xeon).", "r²SCAN+rVV10 relaxation of a molecule in VASP, with the learned potential PET-MAD choosing the steps (4 atoms): 619 s on 8 vCPUs (AMD EPYC).", "r²SCAN+rVV10 single point of a molecule in VASP, after a rough start in RPBE (4 atoms): 80 s on 8 vCPUs (AMD EPYC).", "r²SCAN+rVV10 search for saddles and their ends in VASP, with the learned potential PET-MAD choosing the steps (100 atoms): 3,722 s on 32 vCPUs (AMD EPYC).", "rev-vdW-DF2 single point in VASP, after a rough start in RPBE, 5 runs (96 to 100 atoms): 103 to 3,163 s each on 16 vCPUs (AMD EPYC).", "RPBE single point in VASP, after a rough start in RPBE, 5 runs (96 to 100 atoms): 97 to 1,764 s each on 16 vCPUs (AMD EPYC, Intel Xeon).", "HSE06-D3(BJ) single point in VASP, after a rough start in RPBE, 5 runs (96 to 100 atoms): 223 to 381 s each on 32 vCPUs (AMD EPYC, Intel Xeon).", "rev-vdW-DF2 single point of a molecule in VASP, after a rough start in RPBE (4 atoms): 43 s on 8 vCPUs (AMD EPYC).", "RPBE single point of a molecule in VASP, after a rough start in RPBE (4 atoms): 26 s on 8 vCPUs (AMD EPYC).", "HSE06-D3(BJ) single point of a molecule in VASP, after a rough start in RPBE (4 atoms): 36 s on 8 vCPUs (AMD EPYC).", "r²SCAN+rVV10 force constants by finite differences in VASP, 4 runs (96 to 100 atoms): 1,169 to 3,527 s each on 32 vCPUs (AMD EPYC, Intel Xeon).", "r²SCAN+rVV10 force constants by finite differences in VASP (4 atoms): 555 s on 8 vCPUs (AMD EPYC)."]}